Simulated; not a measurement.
{"formula": "TiFe7", "space_group": "Im-3m", "property": "magnetic ground state among collinear orders", "method": {"name": "r²SCAN", "program": "dft", "known_error": "On metals of V to Ni other than oxides and halides in our tests, it told rightly whether a magnet has a net moment or is an antiferromagnet in 82 of 96, made strong magnets' net moments 14% too large on average, and gave moments to 13 of 22 that have no magnetic order. Its competing phases and elements may have used any of our builds. Put on one zero, their energies agreed within 0.13 meV per atom in nine of ten, but about one magnetic run in fifty ended in another state."}, "notes": ["The moments are spins alone, and a site's is that within a sphere whose radius is about 0.4 of its atom's shortest bond.", "A label such as Fe1 counts that element's sites, in the structure's order.", "Moments that are too large can reverse the polarisation's sign, as they do in iron.", "r²SCAN puts the magnetic metals Cr, Fe and Co too low in energy beside many of their compounds, so one that has been made can seem unstable, most of all where that element is among its competing phases.", "In our tests r²SCAN made most magnetic metals' net moments too large, a few by over half. A weak moment can be several times too large, and even a large one may not be real."], "caution": "Some of these results are doubtful; see the notes after them.", "values": {"magnetic_order": "ferrimagnetic", "kind_of_order_is_decided_in_this_method": true, "net_moment_μB_per_formula_unit": 15.46, "magnetisation_T": 1.87, "site_moments_μB": {"Ti": -1.11, "Fe1": 2.71, "Fe2": 2.51}, "spin_polarisation_at_fermi_level_percent": -58, "list_of_orders": [{"order": "the ground state's order (spins opposed in all of the Fe2–Ti pairs at 2.51 Å, none of the Fe1–Fe2 pairs at 2.51 Å and all of the Fe1–Ti pairs at 2.89 Å)", "energy_meV_per_magnetic_atom": 0}, {"order": "spins opposed in all of the Fe2–Ti pairs at 2.51 Å, 1/3 of the Fe1–Fe2 pairs at 2.51 Å and 2/3 of the Fe1–Ti pairs at 2.89 Å", "energy_meV_per_magnetic_atom": 193}, {"order": "spins opposed in half of the Fe2–Ti pairs at 2.51 Å, half of the Fe1–Fe2 pairs at 2.51 Å and none of the Fe1–Ti pairs at 2.89 Å (0.2 μB on Ti)", "energy_meV_per_magnetic_atom": 315}]}, "structure": {"cell": {"a": 5.771}, "sites": [["Ti", "2a", 0, 0, 0], ["Fe", "6b", 0, 0.5, 0.5], ["Fe", "8c", 0.25, 0.25, 0.25]], "relaxed_in": "r²SCAN", "starting_structure": "a calculated one, made by putting other elements into a structure from the Materials Project or the Crystallography Open Database and relaxing it with the learned potential PET-OMat"}, "ground_state": {"method": "r²SCAN", "program": "dft", "energy_above_hull_meV_per_atom": 25}, "notes_on_the_results": {"notes": ["By their coarse meshes of k-points, the list's energies can be several meV off.", "The polarisation is averaged over about 0.1 eV, and is negative since it favours the minority spin.", "This is the lowest state found from 23 collinear starts. The list's distances and energies, per Fe, are from rougher runs with fewer k-points, on the structure relaxed from parallel spins. Some spins of a parallel start turned over by themselves, so there is no relaxed parallel state to compare with. The list leaves out further states, from +337 up."]}}